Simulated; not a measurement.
{"material": "AuCu₃ on β-Ga₂O₃(100)", "family": "contacts to zinc oxide and gallium oxide", "design": {"semiconductor": "beta-Ga2O3", "face": "(100)", "contact": "AuCu3"}, "name": "AuCu₃ on β-Ga₂O₃(100)", "semiconductor": "beta-Ga2O3", "semiconductor_face": "(100)", "contact": "AuCu3", "contact_structure": "relaxed from COD 9013496", "contact_space_group": "Pm-3m", "spin": "none, so any magnetic order is left out", "terminating_element": null, "segregated_element": null, "method": "Periodic cells of alternating semiconductor and contact, each with two interfaces and its own orientation of the contact, which takes the strain. The learned potential PET-MAD chose each cell's endings and arrangement. The DFT code then relaxed all but the semiconductor's middle in r²SCAN (PAW, 480 eV). A barrier joins r²SCAN's Fermi level to the bulk's HSE06 band edges through the electrostatic potential in that middle. It and the interface energy are means of the cell's two interfaces. The interface energy is against the bulk semiconductor and the strained contact, whose strain energy is the learned potential's, at the chemical potentials given, which are in the middle of any range that is left free, and against the pure element for any added atoms. That with no reservoir has each cell at the potentials that favour it least, of those that the two crystals allow. A relaxation has settled once its forces are under 0.12 eV/Å and the next step promises under 0.03 eV, or once they are under 0.35 eV/Å and two steps have gained under 0.03 eV.", "check_against_measurements": {"summary": "This method failed its comparison with measurements on such contacts. Against published electron barriers of 28 contacts on ZnO and β-Ga₂O₃, it was 0.57 eV off (root mean square), and 0.28 eV too low on average. The difference between two contacts was 0.75 eV off, which is worse than the 0.25 eV of predicting none, as it makes barriers vary with the metal far more than measured ones do. Compounds and interface energies are unchecked. That comparison came before the search was made to favour stoichiometric faces, and a rerun of most of its cases was still worse than predicting none. The calculated gaps of ZnO and β-Ga₂O₃ are only 2.50 and 4.19 eV, against a measured 3.35 (as quoted in Allen's thesis, University of Canterbury, 2008) and 4.88 (as quoted by Mock et al., Physical Review B 96, 245205, 2017), so hole barriers are probably too low. So these values are this method's, and aren't known to be a real contact's.", "properties": {}}, "notes": ["with one cell, the barrier is that of the arrangement found, and another search could give a different one", "every interface is clean and at 0 K; the search lets the outer 3 to 4 Å of each crystal mix, which for a reactive metal can take up most or all of the contact, as that may be only 11 Å thick", "the search is short and can miss the lowest arrangement, and the barriers have no image lowering or band bending", "the k-mesh is shifted to leave out the zone's centre, so states at a band's very edge aren't sampled; a negative barrier means that the Fermi level lies in the band, and its size is rough", "in choosing the cells, any more or less O than a stoichiometric face has was priced at whichever end of the semiconductor's range of chemical potentials favours it least"], "caution": "Some of these results are doubtful; see the notes after them.", "electron_barrier_eV": 0.87, "hole_barrier_eV": 3.31, "hse06_band_gap_eV": 4.19, "interface_energy_J_per_m2": 1.58, "interface_energy_with_no_reservoir_J_per_m2": 1.62, "values_are": "means over the cells", "cells_without_a_result": 0, "barrier_standard_error_eV": 0.27, "barrier_standard_error_is": "from the 0.27 eV by which such a contact's cells usually scatter", "chemical_potentials_against_the_elements_eV": {"Ga": -2.61, "O": -1.74, "Au": -0.08, "Cu": -0.03}, "cells": [{"contact_face": "(100)", "contact_strains_percent": [2.9, -1.6], "area_angstrom2": 70.6, "formula": "Au21Cu49Ga64O96", "electron_barrier_eV": 0.87, "hole_barrier_eV": 3.31, "interface_energy_J_per_m2": 1.58, "rough_electron_barriers_at_the_semiconductors_upper_and_lower_faces_from_the_field_in_its_middle_eV": [0.81, 0.94], "k_mesh": [4, 4, 1], "largest_force_eV_per_angstrom": 0.083, "relaxation_settled": true, "thickest_mixed_layer_angstrom": 0.0, "contact_atoms": 70, "contact_atoms_over_3.6_angstrom_from_the_semiconductors": 50, "structure_from_the_learned_potential": {"lattice_angstrom": [[6.077, 5.808, 0.0], [-6.077, 5.808, 0.0], [-3.574, 1.642, 38.22]], "species": ["Cu", "Cu", "Cu", "Cu", "Cu", "Cu", "Cu", "Cu", "Cu", "Cu", "Cu", "Cu", "Cu", "Au", "Au", "Au", "Au", "Au", "Au", "Cu", "O", "O", "O", "O", "O", "O", "O", "O", "Ga", "Ga", "Ga", "Ga", "Ga", "Ga", "Ga", "Ga", "O", "O", "O", "O", "O", "O", "O", "O", "Ga", "Ga", "Ga", "Ga", "Ga", "Ga", "Ga", "Ga", "O", "O", "O", "O", "O", "O", "O", "O", "O", "O", "O", "O", "O", "O", "O", "O", "Ga", "Ga", "Ga", "Ga", "Ga", "Ga", "Ga", "Ga", "O", "O", "O", "O", "O", "O", "O", "O", "Ga", "Ga", "Ga", "Ga", "Ga", "Ga", "Ga", "Ga", "O", "O", "O", "O", "O", "O", "O", "O", "O", "O", "O", "O", "O", "O", "O", "O", "Ga", "Ga", "Ga", "Ga", "Ga", "Ga", "Ga", "Ga", "O", "O", "O", "O", "O", "O", "O", "O", "Ga", "Ga", "Ga", "Ga", "Ga", "Ga", "Ga", "Ga", "O", "O", "O", "O", "O", "O", "O", "O", "O", "O", "O", "O", "O", "O", "O", "O", "Ga", "Ga", "Ga", "Ga", "Ga", "Ga", "Ga", "Ga", "O", "O", "O", "O", "O", "O", "O", "O", "Ga", "Ga", "Ga", "Ga", "Ga", "Ga", "Ga", "Ga", "O", "O", "O", "O", "O", "O", "O", "O", "Cu", "Au", "Au", "Au", "Au", "Au", "Cu", "Cu", "Cu", "Cu", "Cu", "Cu", "Cu", "Cu", "Cu", "Cu", "Cu", "Cu", "Cu", "Cu", "Cu", "Au", "Cu", "Au", "Cu", "Au", "Cu", "Au", "Cu", "Au", "Cu", "Cu", "Cu", "Cu", "Cu", "Cu", "Cu", "Cu", "Cu", "Cu", "Cu", "Au", "Cu", "Au", "Cu", "Au", "Cu", "Au", "Cu", "Au"], "cartesian_positions_angstrom": [[2.134, 1.975, -15.44], [3.376, 5.54, -15.414], [-2.718, 5.503, -15.429], [0.909, 4.348, -15.417], [0.928, 10.205, -15.409], [-1.544, 8.973, -15.412], [-0.321, 6.577, -15.396], [-0.329, 0.864, -15.392], [-1.508, 3.175, -15.378], [2.232, 7.803, -15.356], [2.756, 3.717, -13.742], [-4.601, 6.087, -13.642], [-0.886, 4.909, -13.55], [0.347, 2.626, -13.576], [1.606, 5.987, -13.541], [5.109, 5.003, -13.538], [0.302, 8.39, -13.576], [-2.224, 7.17, -13.534], [-3.275, 3.824, -13.541], [4.003, 7.312, -13.411], [-1.557, 1.643, -11.108], [-1.5, 4.234, -11.023], [1.539, 1.647, -11.005], [1.519, 7.462, -10.98], [-1.534, 7.471, -10.981], [1.551, 4.212, -10.968], [-1.529, 10.014, -10.976], [1.512, 10.032, -10.953], [0.013, 2.942, -10.823], [-0.003, 8.743, -10.763], [-3.051, 2.949, -10.783], [3.035, 2.929, -10.715], [4.552, 5.855, -10.083], [-1.514, 5.842, -10.05], [1.526, 5.841, -10.038], [-4.557, 5.852, -10.032], [-0.018, 0.076, -9.036], [0.001, 5.859, -9.021], [3.054, 5.875, -9.024], [-3.03, 5.863, -9.019], [-0.008, 2.899, -8.91], [-3.026, 2.909, -8.887], [-0.005, 8.715, -8.863], [3.038, 2.905, -8.836], [-1.512, 2.936, -7.834], [1.528, 8.744, -7.836], [1.498, 2.937, -7.828], [-1.513, 8.748, -7.801], [-0.003, 11.57, -7.05], [3.04, 5.759, -7.048], [-0.0, 5.759, -7.044], [-3.036, 5.754, -7.045], [-4.558, 4.557, -7.007], [-1.515, 4.55, -6.991], [1.515, 4.556, -6.998], [4.56, 4.56, -6.977], [1.524, 7.153, -6.893], [4.56, 7.156, -6.888], [-4.566, 7.151, -6.892], [-1.516, 7.147, -6.882], [-3.04, 5.962, -5.064], [0.002, 0.156, -5.061], [0.003, 5.964, -5.06], [3.038, 5.963, -5.063], [-3.038, 8.578, -4.931], [0.0, 2.77, -4.931], [0.0, 8.578, -4.931], [3.038, 8.578, -4.931], [-1.519, 7.369, -4.864], [1.519, 1.561, -4.864], [1.519, 7.369, -4.864], [-1.519, 1.561, -4.864], [-3.038, 4.38, -4.054], [0.0, 10.188, -4.054], [0.0, 4.38, -4.054], [3.038, 4.38, -4.054], [-1.519, 4.423, -3.02], [-4.557, 4.423, -3.02], [1.519, 4.423, -3.02], [4.557, 4.423, -3.02], [-1.519, 7.234, -2.931], [-4.557, 7.234, -2.931], [1.519, 7.234, -2.931], [4.557, 7.234, -2.931], [0.0, 7.276, -1.897], [-3.038, 7.276, -1.897], [3.038, 7.276, -1.897], [0.0, 1.469, -1.897], [-1.519, 4.288, -1.087], [1.519, 10.096, -1.087], [1.519, 4.288, -1.087], [-1.519, 10.096, -1.087], [0.0, 3.079, -1.02], [-3.038, 3.079, -1.02], [3.038, 3.079, -1.02], [0.0, 8.886, -1.02], [0.0, 5.69, -0.913], [-3.038, 5.69, -0.913], [3.038, 5.69, -0.913], [0.0, 11.498, -0.913], [-1.519, 4.504, 0.913], [-4.557, 4.504, 0.913], [1.519, 4.504, 0.913], [4.557, 4.504, 0.913], [-1.519, 7.116, 1.02], [-4.557, 7.116, 1.02], [1.519, 7.116, 1.02], [4.557, 7.116, 1.02], [0.0, 5.907, 1.087], [-3.038, 5.907, 1.087], [3.038, 5.907, 1.087], [0.0, 0.099, 1.087], [-1.519, 2.918, 1.897], [1.519, 8.726, 1.897], [1.519, 2.918, 1.897], [-1.519, 8.726, 1.897], [0.0, 2.961, 2.931], [-3.038, 2.961, 2.931], [3.038, 2.961, 2.931], [0.0, 8.769, 2.931], [0.0, 5.772, 3.02], [-3.038, 5.772, 3.02], [3.038, 5.772, 3.02], [0.0, 11.58, 3.02], [1.519, 5.814, 4.054], [-1.519, 5.814, 4.054], [4.557, 5.814, 4.054], [-4.557, 5.814, 4.054], [0.0, 2.826, 4.864], [3.038, 8.634, 4.864], [-3.038, 8.634, 4.864], [0.0, 8.634, 4.864], [1.519, 1.616, 4.931], [-1.519, 1.616, 4.931], [-1.519, 7.424, 4.931], [1.519, 7.424, 4.931], [1.522, 4.234, 5.067], [-1.521, 4.233, 5.066], [-1.52, 10.04, 5.066], [1.52, 10.039, 5.066], [-0.001, 3.051, 6.881], [-3.047, 3.041, 6.896], [3.046, 3.043, 6.896], [0.001, 8.844, 6.896], [0.0, 11.435, 6.981], [-3.034, 5.637, 7.008], [3.033, 5.635, 7.015], [-0.003, 5.648, 7.007], [1.514, 4.441, 7.046], [-1.519, 4.44, 7.047], [4.557, 4.431, 7.049], [-4.557, 4.432, 7.05], [-0.0, 1.446, 7.787], [3.015, 7.259, 7.835], [-3.015, 7.259, 7.833], [0.001, 7.262, 7.852], [-1.515, 1.48, 8.838], [1.515, 1.479, 8.836], [1.51, 7.288, 8.92], [-1.51, 7.298, 8.916], [1.509, 4.332, 9.026], [-1.52, 4.326, 9.026], [-1.499, 10.116, 9.033], [1.51, 10.114, 9.034], [3.042, 4.346, 10.033], [-0.006, 4.358, 10.057], [-3.04, 4.34, 10.053], [0.006, 10.151, 10.081], [-4.558, 7.263, 10.717], [4.562, 7.254, 10.719], [-1.541, 7.251, 10.825], [1.54, 7.247, 10.83], [3.069, 5.969, 10.956], [-3.074, 5.975, 10.964], [0.002, 0.186, 10.971], [0.002, 2.719, 10.979], [-3.07, 8.544, 10.993], [3.071, 8.53, 11.014], [-0.032, 5.962, 11.037], [0.026, 8.566, 11.122], [0.337, 8.871, 13.343], [5.23, 5.419, 13.491], [1.646, 6.58, 13.527], [-2.074, 7.689, 13.524], [0.393, 3.064, 13.493], [-3.256, 4.249, 13.497], [-0.779, 5.416, 13.5], [2.817, 4.227, 13.624], [4.031, 7.743, 13.692], [-4.485, 6.543, 13.715], [-0.208, 7.17, 15.307], [-1.409, 9.466, 15.315], [0.958, 10.549, 15.321], [0.976, 4.806, 15.336], [2.174, 8.334, 15.335], [-1.411, 3.703, 15.347], [-2.625, 5.952, 15.345], [3.438, 5.955, 15.362], [-0.228, 1.337, 15.373], [2.194, 2.516, 15.372], [2.818, 4.236, 17.218], [0.379, 3.074, 17.25], [-4.474, 6.551, 17.195], [5.255, 5.392, 17.23], [0.383, 8.875, 17.228], [-2.041, 7.724, 17.198], [-0.822, 5.408, 17.22], [-3.259, 4.237, 17.224], [4.029, 7.724, 17.202], [1.603, 6.561, 17.197], [1.002, 4.83, 19.075], [2.224, 2.488, 19.074], [-0.228, 1.321, 19.086], [1.0, 10.628, 19.083], [-1.441, 9.46, 19.08], [-0.224, 7.14, 19.079], [-2.648, 5.987, 19.082], [-1.444, 3.662, 19.086], [2.208, 8.296, 19.076], [3.422, 5.975, 19.076], [2.822, 4.233, 20.972], [0.403, 3.076, 20.917], [-4.476, 6.552, 20.937], [5.24, 5.387, 20.956], [0.393, 8.888, 20.933], [-2.038, 7.736, 20.953], [-0.829, 5.402, 20.956], [-3.261, 4.233, 20.95], [4.03, 7.715, 20.928], [1.602, 6.554, 20.941]]}, "structure_relaxed_in_r2scan": {"lattice_angstrom": [[6.077, 5.808, 0.0], [-6.077, 5.808, 0.0], [-3.558, 1.642, 38.46]], "species": ["Cu", "Cu", "Cu", "Cu", "Cu", "Cu", "Cu", "Cu", "Cu", "Cu", "Cu", "Cu", "Cu", "Au", "Au", "Au", "Au", "Au", "Au", "Cu", "O", "O", "O", "O", "O", "O", "O", "O", "Ga", "Ga", "Ga", "Ga", "Ga", "Ga", "Ga", "Ga", "O", "O", "O", "O", "O", "O", "O", "O", "Ga", "Ga", "Ga", "Ga", "Ga", "Ga", "Ga", "Ga", "O", "O", "O", "O", "O", "O", "O", "O", "O", "O", "O", "O", "O", "O", "O", "O", "Ga", "Ga", "Ga", "Ga", "Ga", "Ga", "Ga", "Ga", "O", "O", "O", "O", "O", "O", "O", "O", "Ga", "Ga", "Ga", "Ga", "Ga", "Ga", "Ga", "Ga", "O", "O", "O", "O", "O", "O", "O", "O", "O", "O", "O", "O", "O", "O", "O", "O", "Ga", "Ga", "Ga", "Ga", "Ga", "Ga", "Ga", "Ga", "O", "O", "O", "O", "O", "O", "O", "O", "Ga", "Ga", "Ga", "Ga", "Ga", "Ga", "Ga", "Ga", "O", "O", "O", "O", "O", "O", "O", "O", "O", "O", "O", "O", "O", "O", "O", "O", "Ga", "Ga", "Ga", "Ga", "Ga", "Ga", "Ga", "Ga", "O", "O", "O", "O", "O", "O", "O", "O", "Ga", "Ga", "Ga", "Ga", "Ga", "Ga", "Ga", "Ga", "O", "O", "O", "O", "O", "O", "O", "O", "Cu", "Au", "Au", "Au", "Au", "Au", "Cu", "Cu", "Cu", "Cu", "Cu", "Cu", "Cu", "Cu", "Cu", "Cu", "Cu", "Cu", "Cu", "Cu", "Cu", "Au", "Cu", "Au", "Cu", "Au", "Cu", "Au", "Cu", "Au", "Cu", "Cu", "Cu", "Cu", "Cu", "Cu", "Cu", "Cu", "Cu", "Cu", "Cu", "Au", "Cu", "Au", "Cu", "Au", "Cu", "Au", "Cu", "Au"], "cartesian_positions_angstrom": [[2.115, 1.999, -15.515], [3.347, 5.533, -15.502], [-2.738, 5.512, -15.518], [0.904, 4.343, -15.507], [0.91, 10.206, -15.5], [-1.572, 8.986, -15.481], [-0.338, 6.6, -15.491], [-0.343, 0.866, -15.492], [-1.519, 3.19, -15.484], [2.202, 7.827, -15.455], [2.724, 3.727, -13.774], [-4.614, 6.096, -13.738], [-0.896, 4.916, -13.688], [0.306, 2.618, -13.643], [1.578, 6.005, -13.637], [5.085, 5.011, -13.625], [0.284, 8.409, -13.64], [-2.233, 7.177, -13.62], [-3.282, 3.838, -13.618], [3.962, 7.312, -13.623], [-1.54, 1.66, -11.004], [-1.501, 4.218, -10.949], [1.538, 1.658, -10.942], [1.525, 7.472, -10.93], [-1.531, 7.473, -10.939], [1.548, 4.204, -10.922], [-1.52, 10.014, -10.934], [1.521, 10.018, -10.904], [0.012, 2.934, -10.797], [0.005, 8.742, -10.758], [-3.038, 2.944, -10.761], [3.04, 2.931, -10.712], [4.556, 5.854, -10.06], [-1.514, 5.84, -10.039], [1.528, 5.842, -10.037], [-4.555, 5.848, -10.029], [-0.009, 0.062, -8.997], [0.005, 5.859, -8.991], [3.049, 5.864, -8.99], [-3.03, 5.861, -8.986], [-0.0, 2.907, -8.864], [-3.027, 2.912, -8.845], [-0.002, 8.72, -8.838], [3.044, 2.911, -8.813], [-1.509, 2.942, -7.823], [1.526, 8.749, -7.827], [1.508, 2.942, -7.819], [-1.51, 8.752, -7.799], [0.001, 11.566, -7.049], [3.041, 5.756, -7.047], [0.003, 5.756, -7.046], [-3.034, 5.752, -7.045], [-4.556, 4.552, -6.958], [-1.513, 4.549, -6.949], [1.519, 4.552, -6.951], [4.562, 4.556, -6.938], [1.523, 7.153, -6.865], [4.561, 7.154, -6.862], [-4.561, 7.151, -6.863], [-1.514, 7.148, -6.857], [-3.039, 5.969, -5.035], [0.002, 0.162, -5.032], [0.002, 5.97, -5.033], [3.038, 5.97, -5.034], [-3.038, 8.578, -4.931], [0.0, 2.77, -4.931], [0.0, 8.578, -4.931], [3.038, 8.578, -4.931], [-1.519, 7.369, -4.864], [1.519, 1.561, -4.864], [1.519, 7.369, -4.864], [-1.519, 1.561, -4.864], [-3.038, 4.38, -4.054], [0.0, 10.188, -4.054], [0.0, 4.38, -4.054], [3.038, 4.38, -4.054], [-1.519, 4.423, -3.02], [-4.557, 4.423, -3.02], [1.519, 4.423, -3.02], [4.557, 4.423, -3.02], [-1.519, 7.234, -2.931], [-4.557, 7.234, -2.931], [1.519, 7.234, -2.931], [4.557, 7.234, -2.931], [0.0, 7.276, -1.897], [-3.038, 7.276, -1.897], [3.038, 7.276, -1.897], [0.0, 1.469, -1.897], [-1.519, 4.288, -1.087], [1.519, 10.096, -1.087], [1.519, 4.288, -1.087], [-1.519, 10.096, -1.087], [0.0, 3.079, -1.02], [-3.038, 3.079, -1.02], [3.038, 3.079, -1.02], [0.0, 8.886, -1.02], [0.0, 5.69, -0.913], [-3.038, 5.69, -0.913], [3.038, 5.69, -0.913], [0.0, 11.498, -0.913], [-1.519, 4.504, 0.913], [-4.557, 4.504, 0.913], [1.519, 4.504, 0.913], [4.557, 4.504, 0.913], [-1.519, 7.116, 1.02], [-4.557, 7.116, 1.02], [1.519, 7.116, 1.02], [4.557, 7.116, 1.02], [0.0, 5.907, 1.087], [-3.038, 5.907, 1.087], [3.038, 5.907, 1.087], [0.0, 0.099, 1.087], [-1.519, 2.918, 1.897], [1.519, 8.726, 1.897], [1.519, 2.918, 1.897], [-1.519, 8.726, 1.897], [0.0, 2.961, 2.931], [-3.038, 2.961, 2.931], [3.038, 2.961, 2.931], [0.0, 8.769, 2.931], [0.0, 5.772, 3.02], [-3.038, 5.772, 3.02], [3.038, 5.772, 3.02], [0.0, 11.58, 3.02], [1.519, 5.814, 4.054], [-1.519, 5.814, 4.054], [4.557, 5.814, 4.054], [-4.557, 5.814, 4.054], [0.0, 2.826, 4.864], [3.038, 8.634, 4.864], [-3.038, 8.634, 4.864], [0.0, 8.634, 4.864], [1.519, 1.616, 4.931], [-1.519, 1.616, 4.931], [-1.519, 7.424, 4.931], [1.519, 7.424, 4.931], [1.52, 4.226, 5.036], [-1.521, 4.226, 5.036], [-1.521, 10.032, 5.034], [1.52, 10.032, 5.034], [-0.002, 3.051, 6.85], [-3.046, 3.041, 6.862], [3.044, 3.043, 6.863], [0.001, 8.844, 6.864], [0.0, 11.44, 6.93], [-3.036, 5.642, 6.952], [3.034, 5.641, 6.958], [-0.003, 5.65, 6.956], [1.515, 4.443, 7.042], [-1.52, 4.442, 7.044], [4.558, 4.434, 7.044], [-4.557, 4.434, 7.046], [-0.002, 1.441, 7.775], [3.018, 7.254, 7.822], [-3.02, 7.252, 7.819], [-0.001, 7.254, 7.838], [-1.514, 1.476, 8.804], [1.512, 1.473, 8.801], [1.512, 7.286, 8.873], [-1.515, 7.29, 8.869], [1.509, 4.333, 8.983], [-1.523, 4.328, 8.986], [-1.504, 10.127, 8.989], [1.514, 10.127, 8.992], [3.039, 4.344, 10.016], [-0.006, 4.354, 10.035], [-3.04, 4.339, 10.038], [0.005, 10.144, 10.053], [-4.559, 7.257, 10.699], [4.56, 7.25, 10.703], [-1.535, 7.256, 10.802], [1.529, 7.244, 10.807], [3.062, 5.977, 10.891], [-3.071, 5.982, 10.907], [-0.002, 0.184, 10.911], [0.002, 2.715, 10.933], [-3.067, 8.531, 10.922], [3.066, 8.52, 10.95], [-0.028, 5.973, 10.949], [0.019, 8.551, 11.034], [0.362, 8.882, 13.49], [5.241, 5.431, 13.557], [1.634, 6.578, 13.557], [-2.05, 7.708, 13.567], [0.397, 3.072, 13.559], [-3.252, 4.254, 13.568], [-0.797, 5.417, 13.615], [2.827, 4.239, 13.677], [4.032, 7.749, 13.712], [-4.471, 6.557, 13.726], [-0.208, 7.171, 15.378], [-1.404, 9.478, 15.385], [0.97, 10.578, 15.388], [0.988, 4.815, 15.398], [2.176, 8.326, 15.392], [-1.412, 3.694, 15.41], [-2.63, 5.974, 15.412], [3.433, 5.977, 15.419], [-0.221, 1.345, 15.418], [2.206, 2.514, 15.422], [2.822, 4.245, 17.287], [0.382, 3.078, 17.325], [-4.471, 6.561, 17.274], [5.26, 5.409, 17.315], [0.385, 8.886, 17.296], [-2.042, 7.735, 17.295], [-0.823, 5.415, 17.29], [-3.258, 4.24, 17.308], [4.029, 7.73, 17.279], [1.6, 6.567, 17.291], [0.997, 4.832, 19.174], [2.218, 2.498, 19.182], [-0.227, 1.336, 19.196], [0.998, 10.63, 19.185], [-1.43, 9.472, 19.18], [-0.226, 7.149, 19.185], [-2.65, 5.995, 19.187], [-1.439, 3.671, 19.186], [2.205, 8.3, 19.185], [3.422, 5.984, 19.182], [2.819, 4.244, 21.103], [0.4, 3.092, 21.05], [-4.479, 6.561, 21.068], [5.238, 5.397, 21.073], [0.392, 8.893, 21.07], [-2.043, 7.748, 21.074], [-0.836, 5.41, 21.084], [-3.262, 4.239, 21.066], [4.03, 7.73, 21.067], [1.593, 6.554, 21.063]]}}], "notes_on_the_results": {"notes": ["the valence edge is the highest level on the k-mesh, without spin–orbit coupling, so the gap and the hole barrier may be a little over this method's converged values"]}, "run_times": ["structure search with the learned potential PET-MAD (230 atoms): 2,477 s on 16 vCPUs (AMD EPYC).", "r²SCAN relaxation (230 atoms): 910 s on 16 vCPUs (AMD EPYC).", "r²SCAN single point (230 atoms): 905 s on 60 vCPUs (AMD EPYC)."]}